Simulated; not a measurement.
{"formula": "Cu2MgF6", "space_group": "Pnnm", "property": "lattice thermal conductivity", "of": {"temperature_K": 600}, "method": {"name": "the phonons' Boltzmann equation with three-phonon, four-phonon and isotope scattering but none by spins, and wave-like tunnelling between branches, on forces from r²SCAN", "program": "The DFT code, phono3py 4.13 and FourPhonon 1.3, with our own scripts for the force constants", "known_error": "In our tests near 300 K, some in PBEsol, crystals that were too anharmonic for this method or had imaginary modes came out at 0.3 to 4 times the measured value."}, "notes": ["The crystal is taken as perfectly ordered, and any mixing of its elements on one kind of site, as in a solid solution, would usually lower the conductivity, and greatly if their masses differ widely.", "The forces are those of the antiferromagnetic state that was calculated, at 0 K. Heat that the spins carry is left out, and so is their scattering of phonons. That scattering would lower the lattice's part, above all where the spins are disordered. In our test at 300 K, MnF₂, MnO and MnTe, and NiO and Fe₂O₃ with a U, came out at 0.7 to 1.4 times their measured conductivities, but Cr₂O₃ at 3.4 times.", "An element's sites are numbered in the order in which the structure lists them.", "Wavevectors q are in the reciprocal axes of the conventional cell.", "The remaining notes are on the crystal's structure and ground state.", "r²SCAN can choose the wrong magnetic order, or give one to a crystal that really has none."], "caution": "Some of these results are doubtful; see the notes after them.", "structure": {"cell": {"a": 4.578, "b": 5.567, "c": 8.366}, "sites": [["Cu", "4e", 0, 0, 0.181], ["Mg", "2c", 0, 0.5, 0], ["F", "4g", 0.1855, 0.1673, 0], ["F", "8h", 0.2487, 0.1403, 0.3335]], "relaxed_in": "r²SCAN", "starting_structure": "a calculated one from the Alexandria database"}, "values": {"conductivity_W_per_m_K": null}, "ground_state": {"method": "r²SCAN", "program": "dft", "energy_above_hull_meV_per_atom": 51, "magnetic_order": "antiferromagnetic"}, "notes_on_the_results": {"notes": ["The conductivity isn't settled, since in displacements as large as thermal motion's at 600 K the cubic forces are 30.1% of the harmonic ones, and we trust force constants of the lattice at rest only up to 30%. Its phonons' widths are on average 7.3% of their frequencies. The fitted force constants give no imaginary phonon.", "The solution itself came to 2.43 W/(m K), as a mean over directions. That and the figures below may be far off, and count as no values. In our tests, crystals that were too anharmonic mostly came out at 0.4 to 0.9 times their measured conductivities, but CuI at 4 times. The force constants were fitted to the forces in 78 randomly displaced supercells, with Born charges found by perturbation theory with PBEsol+U, on the crystal as relaxed in that, with a U of 7 eV on Cu.", "By direction, the solution came to 1.80 W/(m K) along a, 2.06 along b and 3.43 along c.", "The heat capacity is 3.34 MJ/(m³ K). In displacements as large as classical thermal motion's, the cubic forces are 30% of the harmonic ones. The strongest bonds set that figure, which says little of a loosely held atom. Over all the modes, most of which carry little heat, the phonons' widths are on average 7.3% of their frequencies. Four-phonon collisions make 16% of the scattering of those that carry the heat.", "Half of the heat is carried by phonons below 62 cm⁻¹, and nine tenths below 188, in a spectrum that reaches 611. Half is carried by free paths of over 9.3 nm, in modes that hold 1.0% of the heat capacity. Half is carried by phonons that are faster than 2.5 km/s, and half by those that live longer than 3.2 ps. These medians follow whichever modes still carry the heat, so more scattering can raise them.", "By frequency, in steps of 50 cm⁻¹ from zero, the shares of the heat are 34, 43, 10, 4, 3, 1 and 1%, with 4% above 350. By branch, counted from the lowest at each wavevector, the first 6 carry 28, 21, 21, 6, 6 and 1%, and the other 48 together 17%.", "These are the 8 modes with the largest shares of the heat on this mesh of 405 wavevectors, each with its number of equivalent wavevectors, its frequency, speed and lifetime, and their joint share: branch 3 at q = (0, 0, 1/5), ×2, 52 cm⁻¹, 6.4 km/s, 7.2 ps, 3.2%; branch 3 at q = (0, 1/9, 1/5), ×4, 59 cm⁻¹, 5.9 km/s, 4.8 ps, 2.9%; branch 3 at q = (1/9, 1/9, 1/5), ×8, 67 cm⁻¹, 5.1 km/s, 3.3 ps, 2.6%; branch 3 at q = (1/9, 0, 1/5), ×4, 61 cm⁻¹, 5.4 km/s, 4.7 ps, 2.5%; branch 1 at q = (0, 1/9, 0), ×2, 18 cm⁻¹, 2.7 km/s, 40 ps, 2.4%; branch 1 at q = (1/9, 1/9, 1/5), ×8, 30 cm⁻¹, 2.5 km/s, 12 ps, 2.3%; branch 2 at q = (0, 0, 1/5), ×2, 22 cm⁻¹, 2.8 km/s, 24 ps, 2.0%; branch 1 at q = (0, 0, 1/5), ×2, 21 cm⁻¹, 2.7 km/s, 23 ps, 1.8%. The modes nearest Γ also stand for the longer waves that the mesh misses, so their shares, and those of the lowest frequencies, depend on the mesh. The four-phonon rates are sampled at random, so the lifetime and share of a mode that is scattered mostly that way can be far off.", "It would be 14% higher without four-phonon scattering, the same with one isotope of each element, and the same by relaxation times. Tunnelling between modes gives 28% of it, or 0.68 W/(m K), which is left out of the shares of the heat above. Our own correction for the longest sound waves, which phono3py's mesh samples poorly, gives 10% of the conductivity. In grains of 100 nm, whose walls scatter every phonon, it is 2.17 W/(m K), or 89% as much. That includes 0.68 W/(m K) of tunnelling, which was calculated again with the walls' scattering added to the modes' widths. Of the heat in those grains, tunnelling aside, half is carried below 67 cm⁻¹ and nine tenths below 211, and the lowest three branches carry 65%. With tunnelling, the conductivity within such a grain is 1.62 W/(m K) along a, 1.85 along b and 3.05 along c. Tunnelling isn't calculated again for the mean values without four-phonon scattering and with one isotope of each element, but is held at 0.68 W/(m K).", "By the fitted force constants, the lowest optical mode at Γ is 70 cm⁻¹, with 57% of its kinetic energy on F (52% on F2) and 43% on Cu; and the lowest mode of the waves that double the cell, at q = (0, 0, 1/2), is 50 cm⁻¹, with 47% of its kinetic energy on F (38% on F2) and 45% on Cu. A mode can be low because its atoms are heavy, so these shares needn't show which atom is held most loosely.", "At 600 K its phonons are strongly damped. Heat then also shifts their frequencies, which is left out, and can change the value by a third or more.", "A separate calculation of its harmonic spectrum, by frozen waves, found no imaginary mode at its own wavevectors.", "The remaining notes are on the crystal's structure and ground state.", "Without a U, the gap in r²SCAN of a compound with moments on an open d shell can be several times too narrow."]}, "run_times": {"this_property": ["Drawing of randomly displaced supercells: 3 s on 4 vCPUs (AMD EPYC).", "r²SCAN single point, 82 runs (spin-polarised): from 15 s (54 atoms, 8 k-points) to 88 s (90 atoms, 18 k-points) on 16 vCPUs (AMD EPYC), summing to 45 min.", "PBEsol+U single point, 5 runs (18 atoms, spin-polarised): from 11 s (24 k-points, light settings) to 56 s (180 k-points) on 4 vCPUs (AMD EPYC), summing to 2.0 min.", "PBEsol+U search for the lowest filling of the orbitals, 2 runs (18 atoms, 18 k-points, spin-polarised, light settings): 12 to 36 s each on 4 vCPUs (AMD EPYC).", "PBEsol+U relaxation (18 atoms, 48 k-points, spin-polarised, 6 steps): 15 s on 16 vCPUs (AMD EPYC).", "PBEsol+U single point with band energies, 4 runs (18 atoms, 180 k-points, spin-polarised): from 20 s (bands at 22 k-points) to 29 s (bands at 56 k-points) on 16 vCPUs (AMD EPYC), summing to 91 s.", "PBEsol+U single point with band energies (18 atoms, 180 k-points, bands at 5 k-points, spin-polarised): 43 s on 4 vCPUs (AMD EPYC).", "PBEsol+U DFPT permittivity and Born charges with their ground state (18 atoms, 48 k-points, further k-points of its own for the field's response, spin-polarised): 33 s on 16 vCPUs (AMD EPYC).", "phono3py and FourPhonon, phonon Boltzmann transport with three-phonon scattering and randomly sampled four-phonon processes, after a fit of force constants to given forces (18 atoms, 405 three-phonon q-points): 4.9 min on 16 vCPUs (AMD EPYC).", "Together these used 14 vCPU-hours."]}}